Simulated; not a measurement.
{"series": "Capture at the (-1/-2) level of B_Ga in wurtzite GaN, alone and with a neighbouring defect", "what_changes": "the neighbour", "about": "These values are gathered from the members' own records, and the series may have further members that aren't given here. A pair of members is compared in the methods that have both. The methods disagree on it if two put it in opposite orders, each by more than any stated margin, and it's otherwise too close to tell if one is within that margin. Signs are counted likewise. A percentage is null where the mean size is within the margin. Agreement between methods doesn't show that they're right.", "quantities": [{"quantity": "the level above the valence band, in eV", "methods_and_checks": ["DFT, in supercells of 120 to 224 sites, with the screened hybrid HSE06, r²SCAN with 1/ε∞ of exact exchange (DD-r²SCAN), the middle-range hybrid HISS and plain r²SCAN. Each has its own band edges and its own curves, along the line between the two charges' minima. A small v is a vacancy. HSE06's levels passed their lab check, missing 55 measured ones, mostly in Si, Ge and GaN, by 0.13 eV on average (10% of the gap), while HISS's and r²SCAN's failed it. HSE06's differences within a host missed by 0.14 eV, nearly their own mean size, its only three in oxides were about 0.4 eV too shallow, and no gate oxide or silicon nitride was checked."], "members": [{"member": "B_Ga–v_Ga", "HSE06": 1.84, "DD-r²SCAN": 2.14, "HISS": 2.28, "r²SCAN": 1.36}, {"member": "B_Ga–Li_Ga", "HSE06": 1.39, "DD-r²SCAN": 1.68, "HISS": 1.84, "r²SCAN": 0.88}], "agreement": {"margin": 0.03, "all methods": {"on_each_member's_sign": {"agree": 2, "disagree": 0}, "on_each_pair's_order": {"agree": 1, "disagree": 0}}, "DD-r²SCAN against HSE06": {"on_each_member's_sign": {"agree": 2, "disagree": 0}, "on_each_pair's_order": {"agree": 1, "disagree": 0}, "mean_difference": 0.295, "mean_absolute_difference_as_percent_of_the_mean_size": 18.3, "mean_absolute_difference_in_changes_between_members_as_percent_of_their_mean_size": 2.2}, "HISS against HSE06": {"on_each_member's_sign": {"agree": 2, "disagree": 0}, "on_each_pair's_order": {"agree": 1, "disagree": 0}, "mean_difference": 0.445, "mean_absolute_difference_as_percent_of_the_mean_size": 27.6, "mean_absolute_difference_in_changes_between_members_as_percent_of_their_mean_size": 2.2}, "r²SCAN against HSE06": {"on_each_member's_sign": {"agree": 2, "disagree": 0}, "on_each_pair's_order": {"agree": 1, "disagree": 0}, "mean_difference": -0.495, "mean_absolute_difference_as_percent_of_the_mean_size": 30.7, "mean_absolute_difference_in_changes_between_members_as_percent_of_their_mean_size": 6.7}}}, {"quantity": "the mean of the two charges' relaxation energies, in eV", "methods_and_checks": ["DFT, in supercells of 120 to 224 sites, with the screened hybrid HSE06, r²SCAN with 1/ε∞ of exact exchange (DD-r²SCAN), the middle-range hybrid HISS and plain r²SCAN. Each has its own band edges and its own curves, along the line between the two charges' minima. A small v is a vacancy. These missed their lab check: 20 in HSE06, mostly in GaN, were too large by 0.17 eV on average (53% of their mean), as an offset and not a factor, though changes within a host were good to 28%."], "members": [{"member": "B_Ga–v_Ga", "HSE06": 0.58, "DD-r²SCAN": 0.62, "HISS": 0.72}, {"member": "B_Ga–Li_Ga", "note": "r²SCAN's rests on an extended curve.", "HSE06": 0.78, "DD-r²SCAN": 0.83, "HISS": 0.94, "r²SCAN": 0.57}]}, {"quantity": "the classical barrier to capturing an electron, in eV, where the level is in the gap and the curves give one under 2.5", "methods_and_checks": ["DFT, in supercells of 120 to 224 sites, with the screened hybrid HSE06, r²SCAN with 1/ε∞ of exact exchange (DD-r²SCAN), the middle-range hybrid HISS and plain r²SCAN. Each has its own band edges and its own curves, along the line between the two charges' minima. A small v is a vacancy. These missed their lab check: half of 16 in HSE06 were 0.12 to 2.3 eV where the measured activation energy is under 0.09, so a high one doesn't show that the real capture is slow."], "members": [{"member": "B_Ga–v_Ga", "note": "HSE06's, DD-r²SCAN's and HISS's rest on an extended curve. In r²SCAN the carrier moves to other atoms on the way to the conduction band, and the curves follow it."}, {"member": "B_Ga–Li_Ga"}]}, {"quantity": "the classical barrier to capturing a hole, in eV, where the level is in the gap and the curves give one under 2.5", "methods_and_checks": ["DFT, in supercells of 120 to 224 sites, with the screened hybrid HSE06, r²SCAN with 1/ε∞ of exact exchange (DD-r²SCAN), the middle-range hybrid HISS and plain r²SCAN. Each has its own band edges and its own curves, along the line between the two charges' minima. A small v is a vacancy. These missed their lab check: half of 16 in HSE06 were 0.12 to 2.3 eV where the measured activation energy is under 0.09, so a high one doesn't show that the real capture is slow."], "members": [{"member": "B_Ga–v_Ga", "note": "HSE06's, DD-r²SCAN's, HISS's and r²SCAN's rest on an extended curve."}, {"member": "B_Ga–Li_Ga", "note": "HSE06's is 0.2 to 0.3, by where the extension begins. DD-r²SCAN's, HISS's and r²SCAN's rest on an extended curve."}]}]}